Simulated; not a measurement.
{"material": "amorphous Zr₃₂Ta₂₇Al₂₆Hf₁₅ oxide", "family": "optical oxide films and glasses", "design": {"base": "Zr", "second": "Hf", "second_percent": 15, "third": "Ta", "third_percent": 27, "fourth": "Al", "fourth_percent": 26}, "nominal_atomic_percent": {"Al": 8.65, "Hf": 4.99, "O": 66.72, "Ta": 8.99, "Zr": 10.65}, "method": "One cell of this glass, which learned potentials quenched from the melt and DFT then relaxed. One cell's values scatter about the glass's. Springs kept the hot anions from pairing. So fast a quench leaves more disorder than a real glass has, and the composition may really crystallise or unmix. VASP then calculated the cells in r²SCAN+rVV10 at one k-point, without spin. A cell counts as relaxed if no force is over 0.15 eV/Å. A learned potential proposes how the ions follow a strain or a field, and directions in which it slides are pinned. That can leave one cell's modulus a fifth too high. The moduli are Voigt's averages, an upper bound. Neighbours are counted within 1.32 times the cation's usual distance to its three nearest anions, and their means are over the cations. The mean bond length averages each kind of bond's median. The formation energy is from the elements' crystals and molecules, whose runs had their own cutoff and k-meshes, with no correction. The electrons' responses are plain r²SCAN's. The spectrum is of independent electrons on a finer mesh, with the empty bands raised by HSE06's shift. Tauc's line is fitted where α is 30,000 to 200,000 per cm, and no gap is given where it ends well below the cells' lowest transitions. The index is at 633 nm, from ε∞ in a finite field, with that spectrum's dispersion.", "check_against_measurements": {"summary": "Against measurements on dense films and bulk glasses of oxides and oxynitrides, this method's mean error, and its root-mean-square error in a change, were: density 1% low and 5% (45 cases); Young's modulus 18% low and 21% (29 cases); index 1% high and 3% (34 cases); dielectric constant κ 3% low and 37% (76 cases); Tauc gap 13% low and 23% (31 cases, and 1 with no value). Over amorphous materials of all sorts, they were 1% high and 2% for 50 bond lengths, and 1% high and 13% for 53 coordination numbers. No formation energy or thermal conductivity was compared.", "properties": {"density": {"bar": "met", "least_change_taken_as_resolved": "12%"}, "Young's modulus": {"bar": "missed, with an error in a change of 21% (23% among films), against a bar of 11% and 64% for predicting no change", "least_change_taken_as_resolved": "26%"}, "refractive index": {"bar": "missed, with an error in a change of 4.1% among films, against a bar of 3.5% and 19% for predicting no change", "least_change_taken_as_resolved": "7%"}, "dielectric constant κ": {"bar": "missed, with an error in a change of 37% (45% among films), against a bar of 15% and 90% for predicting no change", "least_change_taken_as_resolved": "57%"}, "Tauc gap": {"bar": "missed, with an error in a change of 23%, against a bar of 9% and 39% for predicting no change", "least_change_taken_as_resolved": "26%"}, "mean bond length": {"bar": "missed, with an error in a change of 2.7% among films, against a bar of 2% and 22% for predicting no change", "least_change_taken_as_resolved": "4%"}, "mean coordination number": {"bar": "missed, with an error in a change of 13% (15% among films), against a bar of 10% and 69% for predicting no change", "least_change_taken_as_resolved": "17%"}}}, "known_limit": "In the comparison with measurements, five of nine films with much La or Zr had a calculated κ of 1.6 to 1.8 times the measured one, though two of LaLuO₃ had a third too little. So a rise in κ that comes from adding either may not be real.", "atoms_in_the_cell": {"Al": 9, "Hf": 5, "O": 68, "Ta": 9, "Zr": 11}, "density_g_per_cm3": 6.436, "youngs_modulus_gpa": 129.678, "mean_coordination": 5.765, "mean_bond_length_angstrom": 2.022, "formation_energy_ev_per_atom": -3.366, "bulk_modulus_gpa": 92.364, "shear_modulus_gpa": 51.216, "failures": [], "structure_from_the_learned_potential": {"cubic_cell_side_angstrom": 10.806, "positions_angstrom": {"Al": [[9.963, 6.491, 8.397], [10.125, 7.358, 4.18], [6.739, 2.525, 0.228], [1.81, 0.005, 0.651], [0.066, 8.325, 1.08], [1.493, 4.053, 4.827], [5.61, 5.399, 0.743], [10.614, 1.87, 1.267], [9.951, 10.069, 2.745]], "Hf": [[1.5, 9.681, 4.948], [3.423, 1.332, 5.605], [1.718, 6.957, 6.721], [4.073, 4.752, 7.033], [8.895, 4.601, 10.465]], "O": [[4.038, 2.752, 7.101], [9.778, 0.787, 0.156], [0.046, 3.315, 5.349], [10.667, 1.735, 8.261], [8.863, 5.844, 1.356], [3.176, 7.446, 10.09], [8.19, 2.773, 9.891], [10.209, 10.032, 4.497], [8.287, 9.959, 2.02], [2.608, 0.721, 7.473], [3.918, 6.24, 3.509], [5.761, 5.018, 2.58], [8.804, 3.151, 4.043], [4.45, 10.433, 9.54], [9.445, 8.584, 0.049], [2.605, 5.079, 8.532], [2.143, 8.657, 3.264], [2.951, 3.045, 4.618], [4.8, 0.013, 6.707], [6.9, 2.465, 2.149], [6.89, 9.617, 6.209], [8.836, 7.735, 5.242], [0.545, 9.931, 1.574], [5.005, 4.701, 5.097], [8.732, 0.782, 6.323], [8.503, 10.599, 8.703], [7.704, 0.65, 4.197], [9.925, 8.127, 2.592], [6.884, 9.144, 0.001], [9.979, 3.548, 1.302], [10.093, 1.106, 2.773], [4.074, 4.92, 0.113], [5.626, 5.095, 8.192], [6.394, 6.756, 10.763], [2.204, 5.171, 5.91], [4.763, 8.042, 1.637], [1.311, 10.331, 9.831], [5.51, 8.232, 8.485], [7.519, 5.315, 4.465], [3.952, 3.024, 2.073], [3.3, 10.576, 4.305], [8.764, 7.834, 7.976], [1.566, 1.731, 1.056], [0.109, 9.803, 7.08], [3.292, 10.034, 1.128], [8.515, 3.536, 6.949], [2.628, 8.919, 6.438], [10.639, 5.445, 9.842], [5.378, 1.65, 4.897], [6.566, 1.572, 7.71], [6.967, 7.381, 3.018], [5.106, 2.476, 10.37], [10.261, 5.622, 3.744], [2.799, 2.132, 9.626], [0.903, 7.23, 8.605], [1.19, 0.935, 5.262], [6.995, 4.294, 0.539], [1.004, 6.887, 0.923], [6.241, 6.972, 6.17], [7.104, 0.778, 0.415], [1.853, 4.628, 3.149], [10.43, 5.834, 6.804], [0.732, 7.721, 5.157], [8.368, 5.609, 8.874], [1.709, 4.433, 0.42], [3.761, 6.843, 6.881], [4.924, 8.344, 4.473], [5.387, 10.574, 2.676]], "Ta": [[8.463, 10.325, 10.505], [3.933, 4.364, 3.478], [3.221, 3.173, 0.308], [5.81, 6.544, 4.287], [0.97, 0.254, 8.173], [3.864, 9.202, 2.822], [1.932, 6.072, 9.918], [6.972, 0.561, 2.488], [6.573, 0.706, 5.983]], "Zr": [[8.643, 1.948, 8.092], [4.462, 1.358, 8.653], [9.989, 1.474, 4.782], [9.24, 4.697, 5.573], [7.754, 7.755, 1.27], [8.912, 9.206, 6.509], [7.823, 4.269, 2.749], [0.358, 5.213, 1.893], [6.745, 6.682, 8.195], [4.75, 8.646, 6.555], [4.763, 8.722, 10.46]]}}, "structure_relaxed_by_dft": {"cubic_cell_side_angstrom": 10.78, "positions_angstrom": {"Al": [[9.951, 6.478, 8.399], [10.091, 7.335, 4.16], [6.713, 2.529, 0.232], [1.821, 10.775, 0.647], [0.076, 8.315, 1.068], [1.489, 4.048, 4.808], [5.579, 5.407, 0.734], [10.583, 1.868, 1.257], [9.928, 10.057, 2.74]], "Hf": [[1.486, 9.645, 4.938], [3.403, 1.33, 5.568], [1.709, 6.939, 6.709], [4.066, 4.744, 7.017], [8.861, 4.592, 10.443]], "O": [[4.03, 2.746, 7.056], [9.749, 0.802, 0.136], [0.043, 3.321, 5.332], [10.651, 1.732, 8.228], [8.842, 5.837, 1.355], [3.185, 7.436, 10.051], [8.154, 2.775, 9.872], [10.165, 9.998, 4.49], [8.278, 9.947, 2.0], [2.618, 0.714, 7.44], [3.911, 6.267, 3.534], [5.726, 5.016, 2.568], [8.779, 3.148, 4.036], [4.433, 10.435, 9.522], [9.427, 8.561, 0.037], [2.593, 5.041, 8.506], [2.127, 8.61, 3.245], [2.933, 3.035, 4.582], [4.79, 0.023, 6.67], [6.888, 2.466, 2.14], [6.878, 9.591, 6.186], [8.822, 7.663, 5.26], [0.544, 9.92, 1.571], [4.997, 4.683, 5.077], [8.705, 0.777, 6.312], [8.48, 10.56, 8.659], [7.699, 0.643, 4.186], [9.895, 8.114, 2.577], [6.869, 9.123, 0.009], [9.946, 3.541, 1.295], [10.079, 1.111, 2.768], [4.027, 4.929, 0.136], [5.609, 5.078, 8.202], [6.406, 6.728, 10.695], [2.22, 5.161, 5.881], [4.787, 7.988, 1.628], [1.318, 10.292, 9.808], [5.494, 8.239, 8.474], [7.487, 5.285, 4.471], [3.932, 3.005, 2.072], [3.28, 10.534, 4.281], [8.757, 7.821, 7.984], [1.569, 1.721, 1.059], [0.113, 9.767, 7.051], [3.297, 9.989, 1.128], [8.494, 3.508, 6.914], [2.61, 8.896, 6.434], [10.614, 5.448, 9.854], [5.368, 1.656, 4.861], [6.551, 1.571, 7.691], [6.976, 7.347, 3.027], [5.079, 2.489, 10.349], [10.222, 5.601, 3.728], [2.77, 2.11, 9.587], [0.911, 7.219, 8.603], [1.18, 0.929, 5.265], [6.968, 4.296, 0.549], [1.023, 6.887, 0.925], [6.226, 6.951, 6.181], [7.072, 0.779, 0.404], [1.847, 4.643, 3.136], [10.438, 5.815, 6.81], [0.728, 7.691, 5.131], [8.367, 5.563, 8.818], [1.684, 4.406, 0.416], [3.755, 6.825, 6.874], [4.928, 8.341, 4.47], [5.376, 10.52, 2.668]], "Ta": [[8.439, 10.295, 10.467], [3.914, 4.377, 3.461], [3.203, 3.142, 0.308], [5.8, 6.531, 4.307], [0.982, 0.247, 8.147], [3.861, 9.141, 2.826], [1.941, 6.049, 9.903], [6.949, 0.562, 2.475], [6.56, 0.706, 5.954]], "Zr": [[8.621, 1.941, 8.081], [4.454, 1.368, 8.613], [9.952, 1.485, 4.777], [9.217, 4.714, 5.577], [7.741, 7.742, 1.279], [8.89, 9.172, 6.499], [7.805, 4.272, 2.746], [0.354, 5.214, 1.871], [6.725, 6.664, 8.236], [4.738, 8.63, 6.56], [4.739, 8.718, 10.438]]}}, "run_times": ["melt and quench on the learned potential PET-MAD-S 1.6 (with VASP's single points, to correct its pressure), 6 runs (100 to 102 atoms): 3,153 to 6,646 s each on 4 vCPUs (AMD EPYC, Intel Xeon).", "r²SCAN+rVV10 relaxation in VASP, 6 runs (100 to 102 atoms): 329 to 854 s each on 16 vCPUs (AMD EPYC, Intel Xeon).", "r²SCAN response to a field in VASP, 4 runs (100 to 102 atoms): 813 to 2,303 s each on 16 vCPUs (AMD EPYC, Intel Xeon).", "r²SCAN+rVV10 force constants in VASP, 4 runs (100 to 102 atoms): 534 to 738 s each on 16 vCPUs (AMD EPYC).", "r²SCAN+rVV10 elastic constants in VASP, 5 runs (100 to 102 atoms): 676 to 1,462 s each on 16 vCPUs (AMD EPYC, Intel Xeon).", "HSE06 levels in VASP, 4 runs (100 to 102 atoms): 145 to 436 s each on 16 vCPUs (AMD EPYC, Intel Xeon).", "r²SCAN optical spectrum in VASP, 4 runs (100 to 102 atoms): 439 to 769 s each on 16 vCPUs (Intel Xeon).", "r²SCAN+rVV10 elastic constants in VASP, with no result: 1,364 s on 16 vCPUs (AMD EPYC)."]}